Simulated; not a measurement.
{"formula": "ZnNiGeO4", "space_group": "P4_122", "property": "refractive index and optical absorption", "method": {"name": "r²SCAN+U by independent particles, moved to HSE06's gap, without excitons, local fields, phonons or spin–orbit coupling", "program": "dft", "known_error": "We have no test on magnets, and in our tests on 54 other crystals with direct gaps over 1.2 eV, it missed the refractive index measured below the gap by 3% on average."}, "notes": ["In a magnet one shift for all transitions is crude, and those within an ion's own shell, which colour many such crystals, are missing.", "The onsets share the error of HSE06's gap. In our tests on 44 magnetic insulators of 3d metals, HSE06 missed the measured gap, mostly an edge of absorption, by 0.7 eV on average, and was usually too wide.", "The remaining notes are on the crystal's structure and ground state.", "In our tests on oxides of divalent Mn or Ni, the gap in r²SCAN with a U was mostly too narrow, by up to 1.8 eV.", "r²SCAN+U can choose the wrong magnetic order, or give one to a crystal that really has none."], "values": {"refractive_index_at_long_wavelengths": 1.93, "electronic_permittivity": 3.72, "refractive_index_at_589_nm": 1.96, "birefringence_at_long_wavelengths": 0.002, "birefringence_at_589_nm": 0.002, "abbe_number": 39, "onset_of_direct_absorption_at_1_per_μm_eV": 4.41, "onset_above_band_gap_eV": 0.71, "onset_of_direct_absorption_at_10_per_μm_eV": 5.24, "direct_absorption_at_589_nm_per_μm": 0, "efficiency_of_an_ideal_solar_cell_0.5_μm_thick_by_direct_absorption_percent": 0.0}, "structure": {"cell": {"a": 5.892, "c": 8.237}, "sites": [["Zn", "4c", 0.2478, 0.2478, 0.375], ["Ni", "4a", 0, 0.2507, 0], ["Ge", "4b", 0.5, 0.2463, 0], ["O", "8d", 0.033, 0.2677, 0.7501], ["O", "8d", 0.2684, 0.481, 0.9817]], "relaxed_in": "r²SCAN+U (U = 2.4 eV on Ni)", "starting_structure": "a calculated one from the Open Quantum Materials Database"}, "ground_state": {"method": "r²SCAN+U", "program": "dft", "energy_above_hull_meV_per_atom": 0, "magnetic_order": "antiferromagnetic"}, "notes_on_the_results": {"notes": ["Every transition is moved up by 1.12 eV, which makes the least direct gap 3.76 eV, as in HSE06. The band gap in HSE06 is 3.70 eV, and without phonons nothing is absorbed between the two.", "The transition across r²SCAN+U's least direct gap is forbidden or nearly so: its Kane energy 2|p|²/m is under 0.01 eV. The first transition at that point whose mean Kane energy is 1 eV or more lies 0.94 eV higher.", "Direct absorption that is under 1 per μm, but can still matter in a thick piece, begins at the least direct gap of 3.76 eV.", "Some polarisation reaches 1 per μm at 4.23 eV, and at 4.51 eV all of them do, a spread of 0.28 eV. By axis, it is first reached at 4.51 eV across c and 4.23 eV along c.", "Up to 11 eV, the mean ε₂, smoothed, has peaks of 3.0 at 7.9 eV and 3.1 at 9.6 eV."]}, "run_times": {"this_property": ["HSE06 single point with band energies (56 atoms, 8 k-points, bands at 3 k-points, spin-polarised): 97 s on 32 vCPUs (AMD EPYC).", "r²SCAN+U single point with independent-particle optics, 2 runs (56 atoms, 96 k-points, spin-polarised): 3.0 min (1 k-point for the optics, 119 empty bands) and 62 min (177 empty bands) on 16 vCPUs (AMD EPYC).", "Together these used 18 vCPU-hours."]}}